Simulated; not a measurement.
{"step": "the O vacancy + H₂ → 2 H on its cations", "site": "a vacancy of O", "place": "0.3 Å into the amorphous HfO₂ from interface 1, amorphous HfO₂ under amorphous SiO₂", "stack": "amorphous HfO₂ on amorphous SiO₂ (model 2)", "series": ["the step the O vacancy + H₂ → 2 H on its cations, at the O vacancy of amorphous SiO₂ in a stack of amorphous HfO₂ on amorphous SiO₂ (model 2), by its depth at interface 1, amorphous HfO₂ under amorphous SiO₂"], "model": "The clean cell has 225 atoms and is 11.0 × 11.0 Å in the plane. It repeats 12 Å of amorphous HfO₂ and 13 Å of amorphous SiO₂, with no vacuum. The periodic stack has 12 Å of amorphous HfO₂ and 13 Å of amorphous SiO₂, with two abrupt interfaces and no hydrogen. Both glasses were melted and quenched together, with walls to keep their cations from mixing, on the learned potential NEP89, and then annealed on the learned potential PET-MAD, while a restraint kept the layers from polarising along the normal. This one was chosen from 12 that r²SCAN relaxed, by their energies, gaps, built-in fields and odd coordinations. r²SCAN aged it by keeping whichever of 630 local disturbances lowered it, and relaxed its atoms and its period at a fixed area. It is one model of many possible local structures.", "method": "Plane-wave PAW DFT in our DFT code, with waves that fade out about a cutoff of 510 eV and end at 561, the one k-point (¼, ¼, ¼) and 0.01 eV of Gaussian smearing. A model of springs sketched routes for this step, with its possible partners and the sides from which they meet. PET-MAD and another learned potential followed those, and proposed 3 routes. The meta-GGA r²SCAN took a single point at each one's top, and relaxed the ends of each, with all atoms free in a fixed lattice. It ran a climbing-image nudged elastic band of five inner images on 2 of them, and the one with about the lowest top is given, with a preference for the named bonds and for low ends. The screened hybrid HSE06 then relaxed that route's ends and band again. The values in the double range-separated hybrid HISS are single points on HSE06's structures. The values in r²SCAN+rVV10 and the GGA RPBE are single points on r²SCAN's structures. The periodic images of each stage's fitted dipole are removed by this study's own model of layered dielectrics. Every functional's start, top and end were solved with a search for lower electronic states. This is one step at one site of one model, and another mechanism can be lower. The energies have no vibrations, tunnelling or temperature.", "known_errors": "Against 10 measured activation energies of H₂'s reaction with dangling bonds and of the H's loss, with zero-point terms, HSE06 was 0.35 eV off on average (16% of their size). That missed our marks, but beat predicting no change between like cases. The others' mean misses were: HISS 0.36 eV (17%), r²SCAN 0.39 eV (18%). At the Si and Ge of a channel, its barriers counted from H₂ in the gas were on average 0.33 eV too low (21%), and its energies to free an H atom 0.48 eV too high (18%). Some of the measured barriers count from H₂ dissolved in the oxide, which could move that first error by 0.1 eV (6%) either way. Those are all in Si, SiGe, SiC or SiO₂, and no other material's, passivant's or step's energy was checked. In 162 cases drawn at random, a wider search from another seed found a top over 0.1 eV lower in r²SCAN for 11, by up to 1.05 eV (65% of its barrier). In 124 cases, VASP's r²SCAN barrier on the same structures differed by 0.01 eV on average (0.9%). A site alone was relaxed once from the clean stack's structure, with no search for lower forms. ", "notes": ["In HSE06 and r²SCAN the start's H₂ is stretched, so it is bound to the site and not free.", "In HSE06 and r²SCAN an atom over 5 Å away moves by over 0.4 Å between the ends, so the energies may include a change in the stack itself.", "In HSE06 the start lies under 0.03 eV below the top, and so is hardly a minimum.", "In r²SCAN the start reacted as it relaxed, so it was relaxed again with Si146–H226, Hf7–H226 and Hf30–H227 held apart, at about a learned potential's distance. It is no minimum, and energies that count from it depend on that distance.", "In r²SCAN the program warned that the band's barrier is doubtful.", "In r²SCAN no point of the path is higher than its start, which stands for the top."], "conventions": "The reaction energy is the end's less the start's. Each is this route's own local minimum, with the reactants or the products side by side, and their lowest form can lie well under it. Atoms keep their numbers in the clean stack, but for added ones and the site's own H, which follow those, and z runs across the layers. Each near atom is given in one periodic image, so a bond may cross the cell's edge. An IAO charge is an atom's charge in our DFT code's intrinsic atomic orbitals.", "bonds_in_HSE06": {"broken": ["Hf23–O177", "H226–H227"], "formed": ["Hf15–O216", "Hf15–H227", "Hf18–O177", "Si146–H226"]}, "barrier_eV": {"HSE06": 0.03, "HISS": 0.05, "r²SCAN": 0.0, "r²SCAN+rVV10": 0.0, "RPBE": 0.0}, "reverse_barrier_eV": {"HSE06": 1.33, "HISS": 1.56, "r²SCAN": 1.3, "r²SCAN+rVV10": 1.3, "RPBE": 1.0}, "reaction_energy_eV": {"HSE06": -1.31, "HISS": -1.51, "r²SCAN": -1.3, "r²SCAN+rVV10": -1.3, "RPBE": -1.0}, "eV over the neutral site alone and H₂ in the gas": {"start": {"HSE06": 0.95, "HISS": 0.93, "r²SCAN": 0.86, "r²SCAN+rVV10": 0.76, "RPBE": 1.24}, "top": {"HSE06": 0.97, "HISS": 0.98, "r²SCAN": 0.86, "r²SCAN+rVV10": 0.76, "RPBE": 1.24}, "end": {"HSE06": -0.36, "HISS": -0.58, "r²SCAN": -0.44, "r²SCAN+rVV10": -0.54, "RPBE": 0.24}}, "agreement_of_the_functionals": {"spread_of_the_barrier": "0.05 eV, where HSE06's barrier is 0.03 eV", "all_give_the_reaction_energy_one_sign": true}, "paths": {"HSE06": {"distance_along_it_angstrom": [0.0, 0.46, 1.11, 1.66, 2.23, 2.72, 3.29], "uncorrected_energy_eV": [0.0, 0.03, -0.73, -1.17, -1.23, -1.25, -1.31], "lengths_angstrom": {"Hf7–H226": [2.63, 2.55, 2.44, 2.37, 2.39, 2.41, 2.42], "Hf15–O216": [3.1, 3.01, 2.92, 2.76, 2.66, 2.63, 2.57], "Hf15–H227": [2.61, 2.57, 2.36, 2.13, 2.17, 2.19, 2.15], "Hf18–O177": [3.1, 3.07, 3.06, 3.01, 2.94, 2.61, 2.29], "Hf23–O177": [2.36, 2.37, 2.36, 2.38, 2.42, 2.74, 3.15], "Hf30–H227": [2.15, 2.08, 1.99, 2.04, 2.05, 2.05, 2.06], "Si146–H226": [2.06, 1.86, 1.51, 1.46, 1.45, 1.45, 1.45], "H226–H227": [0.79, 0.88, 1.52, 1.98, 2.15, 2.21, 2.21]}}, "r²SCAN": {"distance_along_it_angstrom": [0.0, 0.52, 1.08, 1.69, 2.24, 2.74, 3.24], "uncorrected_energy_eV": [0.0, -0.04, -0.72, -1.18, -1.24, -1.26, -1.31], "lengths_angstrom": {"Hf7–H226": [2.67, 2.53, 2.43, 2.35, 2.38, 2.39, 2.4], "Hf15–O216": [3.06, 2.96, 2.88, 2.7, 2.6, 2.56, 2.53], "Hf15–H227": [2.57, 2.53, 2.33, 2.12, 2.14, 2.14, 2.14], "Hf18–O177": [3.08, 3.05, 3.03, 2.98, 2.91, 2.56, 2.29], "Hf23–O177": [2.37, 2.38, 2.37, 2.39, 2.43, 2.76, 3.12], "Hf30–H227": [2.15, 2.07, 1.99, 2.04, 2.05, 2.06, 2.06], "Si146–H226": [2.11, 1.81, 1.52, 1.46, 1.46, 1.46, 1.45], "H226–H227": [0.79, 0.94, 1.5, 2.0, 2.14, 2.19, 2.2]}}}, "hydrogen's_vibrations_in_r²SCAN": {"moving_atoms_with_all_others_held": ["H226", "H227"], "harmonic_modes_per_cm": {"start": [502, 652, 804, 861, 1118, 3536], "top": [502, 652, 804, 861, 1118, 3536], "end": [707, 873, 905, 1026, 1292, 2355], "H₂ in the gas": [4437]}, "zero_point_energy_to_add_eV": {"barrier": {"H": 0.0, "D": 0.0}, "top_over_H₂_in_the_gas": {"H": 0.19, "D": 0.13}, "reverse_barrier": {"H": 0.019, "D": 0.014}, "reaction_energy": {"H": -0.019, "D": -0.014}}}, "rates": {"about": "Estimates as (kT/h) exp(−barrier/kT), with any zero-point term above, and with no entropy or tunnelling. They are for atoms that already lie as at that end, so the supply of a reactant isn't in them. A barrier under 0.15 eV has none, nor has a path with no top between its ends, or an end that is held or that lies over a dip. The isotope ratio is from the harmonic partition functions of the modes above. An error of 0.1 eV is a factor of 18 at 125 °C, and of 6 at 400 °C.", "reverse at 125 °C": {"log10_per_second": {"HSE06": -4.2, "HISS": -7.1}, "spread_in_decades": 2.9}, "reverse at 400 °C": {"log10_per_second": {"HSE06": 3.0, "HISS": 1.3}, "spread_in_decades": 1.7}}, "electrons_in_HSE06": {"gap of amorphous HfO₂, eV": 5.55, "start": {"iao_charges": {"H226": 0.02, "H227": -0.03, "Si146": 1.04, "Hf7": 1.57, "Hf30": 1.55}, "localised orbitals over the valence edge of amorphous HfO₂": [{"eV": 1.91, "spin": "both", "filling": 1.0, "largest_shares": {"Si146": 0.35, "H226": 0.12, "O91": 0.09, "O168": 0.08}}, {"eV": 5.69, "spin": "both", "filling": 0.0, "largest_shares": {"Hf7": 0.27, "Hf15": 0.07, "Si146": 0.06, "H226": 0.05}}]}, "top": {"iao_charges": {"H226": 0.01, "H227": -0.13, "Si146": 1.13, "Hf7": 1.59, "Hf30": 1.54}, "localised orbitals over the valence edge of amorphous HfO₂": [{"eV": 2.04, "spin": "both", "filling": 1.0, "largest_shares": {"Si146": 0.27, "H226": 0.15, "H227": 0.15, "O91": 0.07}}, {"eV": 5.64, "spin": "both", "filling": 0.0, "largest_shares": {"Hf7": 0.27, "Hf15": 0.09, "Si146": 0.06, "H227": 0.05}}]}, "end": {"iao_charges": {"H226": -0.22, "H227": -0.34, "Si146": 1.59, "Hf7": 1.64, "Hf30": 1.53}, "localised orbitals over the valence edge of amorphous HfO₂": [{"eV": 0.49, "spin": "both", "filling": 1.0, "largest_shares": {"H227": 0.44, "O164": 0.08, "O118": 0.07}}, {"eV": 5.92, "spin": "both", "filling": 0.0, "largest_shares": {"Hf7": 0.15, "Hf30": 0.05, "Hf5": 0.05, "Hf31": 0.05}}]}}, "ends_in_HSE06": {"start": [{"atom": "H226", "bonds_angstrom": {"H227": 0.79}}, {"atom": "H227", "bonds_angstrom": {"H226": 0.79, "Hf30": 2.145}, "bond_angles_degrees": [93.2]}, {"atom": "Si146", "bonds_angstrom": {"O212": 1.631, "O91": 1.662, "O78": 1.801}, "bond_angles_degrees": [89.9, 99.0, 110.4]}, {"atom": "Hf7", "bonds_angstrom": {"O168": 2.061, "O200": 2.102, "O164": 2.108, "O104": 2.111, "O107": 2.181, "O52": 2.57}}, {"atom": "Hf30", "bonds_angstrom": {"O161": 2.016, "O215": 2.074, "O118": 2.083, "H227": 2.145, "O169": 2.151, "O82": 2.188, "O78": 2.206}}], "end": [{"atom": "H226", "bonds_angstrom": {"Si146": 1.454, "Hf7": 2.424}, "bond_angles_degrees": [160.2]}, {"atom": "H227", "bonds_angstrom": {"Hf30": 2.063, "Hf15": 2.149}, "bond_angles_degrees": [112.9]}, {"atom": "Si146", "bonds_angstrom": {"H226": 1.454, "O212": 1.579, "O91": 1.609, "O78": 1.664}, "bond_angles_degrees": [101.6, 107.3, 107.4, 110.6, 111.8, 117.6]}, {"atom": "Hf7", "bonds_angstrom": {"O104": 1.988, "O168": 2.034, "O164": 2.059, "O200": 2.107, "O107": 2.176, "H226": 2.424, "O52": 2.645}}, {"atom": "Hf30", "bonds_angstrom": {"O118": 2.007, "O161": 2.043, "H227": 2.063, "O169": 2.135, "O82": 2.156, "O215": 2.18, "O78": 2.376}}]}, "near_atoms_in_HSE06_angstrom": {"start": {"H227": [0.2, -0.1, 0.09], "H226": [-0.42, 0.35, 0.29], "Hf30": [-1.06, -1.69, -0.64], "O118": [0.6, -1.11, -1.76], "O82": [0.52, -2.31, 0.75], "O164": [1.51, 1.95, -0.18], "Hf15": [1.56, 0.82, -1.94], "O87": [1.15, -0.24, 2.38], "Si151": [1.72, -1.45, 1.47], "Si146": [-2.01, 0.74, 1.55], "O169": [-2.08, -0.13, -1.72], "O78": [-2.2, -1.0, 1.12], "O200": [-0.24, 1.99, -1.89], "O216": [2.75, -0.92, 0.34], "Hf7": [-0.33, 2.96, -0.03], "Si144": [0.3, 0.9, 3.13], "O52": [0.51, 2.29, 2.31], "O91": [-1.27, 0.56, 3.03], "O168": [-2.28, 2.85, -0.69], "O215": [-0.69, -3.64, -1.24], "O161": [-2.86, -2.46, -1.12], "O212": [-3.62, 0.87, 1.73], "Si155": [-3.7, -1.62, 1.57], "Si150": [1.39, 3.67, 2.4], "O107": [0.41, 4.47, 1.35], "O104": [-0.17, 4.82, -1.0], "Hf18": [0.14, 2.97, -4.05], "O71": [-3.96, -1.45, 3.14], "Si139": [-4.86, 1.91, 2.01], "O177": [2.5, 1.96, -5.79], "Hf23": [4.33, 3.44, -6.02]}, "top, those over 0.1 Å from the start": {"H227": [0.0, 0.0, 0.0], "H226": [-0.63, 0.5, 0.36]}, "end, those over 0.1 Å from the start": {"H227": [0.04, 0.09, -0.19], "H226": [-1.51, 1.28, 0.82], "Hf30": [-1.0, -1.62, -0.69], "O118": [0.57, -1.32, -1.91], "O164": [1.58, 2.03, -0.15], "Hf15": [1.53, 0.62, -1.66], "O87": [1.2, -0.16, 2.29], "Si151": [1.68, -1.4, 1.36], "Si146": [-2.15, 0.46, 1.84], "O78": [-2.3, -1.07, 1.22], "O200": [-0.14, 1.95, -1.99], "O216": [2.61, -0.89, 0.13], "Hf7": [-0.21, 3.05, -0.19], "O52": [0.41, 2.34, 2.28], "O91": [-1.19, 0.46, 3.13], "O168": [-2.16, 2.81, -0.69], "O212": [-3.66, 0.87, 2.06], "Si155": [-3.81, -1.74, 1.58], "O104": [-0.03, 4.82, -1.09], "Hf18": [0.36, 2.78, -4.1], "O71": [-3.98, -1.59, 3.17], "Si139": [-4.87, 1.98, 2.11], "O177": [1.88, 1.83, -5.51], "Hf23": [4.48, 3.55, -5.99]}}, "other_routes_in_r²SCAN": ["Its top lies 0.09 eV over the given one's."], "run_times": ["r²SCAN relaxation in our DFT code (225 atoms): 92 s on 16 vCPUs (AMD EPYC).", "r²SCAN single point with a search for lower states in our DFT code, 4 runs (224 to 226 atoms): 206 to 1,388 s each on 16 vCPUs (AMD EPYC, Intel Xeon).", "sketches of the reaction's routes from a model of springs: 5 s on 2 vCPUs (AMD EPYC).", "searches for saddles and their ends with a learned potential, and not DFT (226 atoms): 19 s on one shared H100.", "r²SCAN single point in our DFT code, 3 runs (226 atoms): 46 to 63 s each on 16 vCPUs (AMD EPYC).", "r²SCAN relaxation of a reaction's end in our DFT code, 9 runs (224 to 226 atoms): 154 to 633 s each on 16 vCPUs (AMD EPYC, Intel Xeon).", "search of the reaction's routes with the learned potential PET-MAD (226 atoms): 936 s on 16 vCPUs (Intel Xeon).", "r²SCAN elastic band in our DFT code, 2 runs (226 atoms): 616 to 685 s each on 16 vCPUs (AMD EPYC).", "HSE06 relaxation in our DFT code (225 atoms): 489 s on 16 vCPUs (AMD EPYC).", "HSE06 single point with a search for lower states in our DFT code (225 atoms): 54 s on one H200.", "HSE06 relaxation of a reaction's end in our DFT code (226 atoms): 610 s on 16 vCPUs (AMD EPYC).", "HSE06 relaxation of a reaction's end in our DFT code, 2 runs (224 to 226 atoms): 19 to 21 s each on one H100.", "HSE06 elastic band in our DFT code (226 atoms): 116 s on one H100.", "HSE06 single point with a search for lower states in our DFT code, 4 runs (224 to 226 atoms): 49 to 50 s each on one H100.", "HISS single point with a search for lower states in our DFT code, 4 runs (224 to 226 atoms): 66 to 69 s each on one H100.", "HISS single point with a search for lower states in our DFT code (225 atoms): 68 s on one H200.", "RPBE single point with a search for lower states in our DFT code, 4 runs (224 to 226 atoms): 121 to 330 s each on 16 vCPUs (AMD EPYC, Intel Xeon).", "r²SCAN+rVV10 single point with a search for lower states in our DFT code, 4 runs (224 to 226 atoms): 232 to 1,072 s each on 16 vCPUs (AMD EPYC, Intel Xeon).", "r²SCAN displacements of hydrogen in our DFT code, 2 runs (226 atoms): 581 to 872 s each on 16 vCPUs (Intel Xeon)."]}